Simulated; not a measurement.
{"formula": "Pd2CuAu", "space_group": "P4/mmm", "property": "plasma frequency and Fermi velocity", "method": {"name": "r²SCAN", "program": "The DFT code and BoltzTraP2 26.3.1", "known_error": "In our tests on 28 metals, its plasma frequencies missed the measured ones by 13% in the median and were mostly too high, most of all in the magnets Fe and FeSn, at 1.7 and 2.6 times the measured."}, "notes": ["BoltzTraP2 interpolated the bands from 765 irreducible k-points. The sums over the Fermi surface are at 300 K, without spin–orbit coupling. The plasma frequency is Drude's, unscreened. All electrons are taken to have one mean free path λ, which isn't calculated. Correlations that make electrons heavier are left out."], "values": {"plasma_frequency_eV": 6.38, "rms_fermi_velocity_1e5_m_per_s": 7.02, "resistivity_times_mean_free_path_1e-16_ohm_m2": 9.48, "lowest_plasma_frequency_eV": 5.84, "highest_plasma_frequency_eV": 6.63, "resistivity_times_mean_free_path_along_best_axis_1e-16_ohm_m2": 8.33, "resistivity_times_mean_free_path_along_worst_axis_1e-16_ohm_m2": 13.1}, "structure": {"cell": {"a": 2.828, "c": 7.356}, "sites": [["Pd", "2g", 0, 0, 0.2241], ["Cu", "1c", 0.5, 0.5, 0], ["Au", "1d", 0.5, 0.5, 0.5]], "relaxed_in": "r²SCAN", "starting_structure": "a calculated one from the Alexandria database"}, "ground_state": {"method": "r²SCAN", "program": "dft", "energy_above_hull_meV_per_atom": 12, "magnetic_order": "none"}, "notes_on_the_results": {"notes": ["The plasma frequency is 6.63 eV in the ab plane and 5.84 along c, with a root mean square of 6.38. On their own k-mesh, these sums have 0.46 states per eV and atom at the Fermi level.", "The resistivity times λ is 8.33 × 10⁻¹⁶ Ω m² in the ab plane and 13.1 along c, with a harmonic mean of 9.48."]}, "run_times": {"this_property": ["r²SCAN single point with band energies, 5 runs (4 atoms, 726 k-points): from 9 s (bands at 135 k-points) to 15 s (bands at 320 k-points) on 4 vCPUs (AMD EPYC), summing to 60 s.", "BoltzTraP2, band interpolation and Boltzmann transport, 3 runs (4 atoms, 8 bands): from 20 s (135 irreducible k-points) to 24 s (315 irreducible k-points) on 4 vCPUs (AMD EPYC), summing to 65 s.", "Together these used 8.3 vCPU-minutes."]}}